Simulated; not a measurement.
{"formula": "C16H28Co2N2O22P4", "space_group": "P-1", "property": "band gap and magnetic moments under pressure", "method": {"name": "r²SCAN+rVV10, from cells of slightly less and more volume with the shape and atoms relaxed, at 0 K", "program": "dft", "known_error": "In our tests of r²SCAN on nine mostly stiff crystals without moments, the gap's dE/d ln V was on average 1.0 eV from the measured one and its dE/dP 7 meV per GPa, though a soft crystal's error per GPa can be many times that, and those tests say nothing of a magnet's slopes."}, "notes": ["Its molecules, chains or layers are only weakly bound to one another, so the modulus, and any slope per GPa, is rough.", "The remaining notes are on the crystal's structure and ground state.", "Without a U, the gap in r²SCAN+rVV10 of a compound with moments on an open d shell can be several times too narrow.", "r²SCAN+rVV10 can choose the wrong magnetic order, or give one to a crystal that really has none."], "values": {"gap_slope_with_pressure_meV_per_GPa": 54.3, "gap_slope_with_log_volume_eV": -1.24, "least_direct_gap_slope_with_log_volume_eV": -1.26, "log_moment_slope_with_log_volume": -0.01, "hydrostatic_bulk_modulus_GPa": 22.9}, "structure": {"cell": {"a": 7.074, "b": 9.157, "c": 11.841, "alpha": 92.11, "beta": 109.42, "gamma": 109.62}, "sites": [["N", "2i", 0.0305, 0.3935, 0.1381], ["H", "2i", 0.0095, 0.987, 0.1573], ["H", "2i", -0.0112, 0.5178, 0.3913], ["H", "2i", 0.0172, 0.4473, 0.2119], ["H", "2i", 0.2044, 0.6446, 0.6796], ["H", "2i", 0.2708, 0.1157, 0.9175], ["H", "2i", 0.2421, 0.9307, 0.0698], ["H", "2i", 0.2718, 0.7747, 0.9006], ["H", "2i", 0.281, 0.0348, 0.4579], ["H", "2i", 0.3008, 0.3997, 0.7205], ["H", "2i", 0.3376, 0.5549, 0.1781], ["H", "2i", 0.4023, 0.4052, 0.0227], ["H", "2i", 0.4691, 0.881, 0.7404], ["H", "2i", 0.4095, 0.8193, 0.2496], ["H", "2i", 0.4419, 0.2456, 0.2823], ["Co", "2i", 0.1015, 0.2733, 0.4563], ["C", "2i", 0.0824, 0.2267, 0.9615], ["C", "2i", 0.1171, 0.1298, 0.8713], ["C", "2i", 0.11, 0.8241, 0.0169], ["C", "2i", 0.1306, 0.1983, 0.756], ["C", "2i", 0.1316, 0.7398, 0.9263], ["C", "2i", 0.2172, 0.4475, 0.1199], ["C", "2i", 0.2477, 0.3648, 0.0327], ["C", "2i", 0.5012, 0.5344, 0.5604], ["P", "2i", 0.1336, 0.8016, 0.3446], ["P", "2i", 0.2297, 0.075, 0.6807], ["O", "2i", 0.047, 0.5866, 0.6528], ["O", "2i", 0.0944, 0.7228, 0.4496], ["O", "2i", 0.0963, 0.9061, 0.6765], ["O", "2i", 0.2186, 0.7205, 0.2713], ["O", "2i", 0.2369, 0.1291, 0.5621], ["O", "2i", 0.2817, 0.3568, 0.7922], ["O", "2i", 0.2914, 0.9786, 0.3876], ["O", "2i", 0.3407, 0.4641, 0.588], ["O", "2i", 0.3389, 0.3459, 0.3782], ["O", "2i", 0.4647, 0.1063, 0.7718], ["O", "2i", 0.4726, 0.7798, 0.7597]], "relaxed_in": "r²SCAN+rVV10", "starting_structure": "a measured one from the Crystallography Open Database"}, "ground_state": {"method": "r²SCAN+rVV10", "program": "dft", "energy_above_hull_meV_per_atom": 158, "band_gap_eV": 1.5, "magnetic_order": "antiferromagnetic"}, "notes_on_the_results": {"notes": ["With 2% less and more volume (steps of 0.02 in ln V), and the shape and atoms relaxed, in the same magnetic order, the pressure changes by +0.50 and −0.42 GPa, which is a bulk modulus of 22.9 GPa. Each 1% of volume changes a by 0.22%, b by 0.25% and c by 0.35%, and the angles too.", "The r²SCAN+rVV10 gap changes by +26 meV when squeezed and by −24 meV when stretched, so dE/d ln V is −1.24 eV and dE/dP is 54.3 meV per GPa.", "The gap stays direct, so the least direct gap has nearly the same slope.", "The integral of the spin density's size, which is 0.08 μB per atom, changes by +0.02% when squeezed and by −0.02% when stretched, so d ln m/d ln V is −0.01.", "The remaining notes are on the crystal's structure and ground state.", "Its volume ends 5% smaller than in the measured structure from which it began. The calculation leaves out thermal and zero-point expansion."]}, "run_times": {"this_property": ["r²SCAN+rVV10 relaxation in a fixed cell, 11 runs (74 atoms, 72 k-points, spin-polarised): from 5.0 min (5 steps) to 31 min (10 steps) on 16 vCPUs, summing to 2.9 h.", "r²SCAN+rVV10 single point with band energies, 3 runs (74 atoms, 72 k-points, bands at 37 k-points, spin-polarised): 2.0 to 5.1 min each on 16 vCPUs, summing to 12 min.", "Together these used 50 vCPU-hours."]}}